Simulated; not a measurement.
{"formula": "CuSO4", "space_group": "P2_1/m", "property": "phonon spectrum", "method": {"name": "harmonic phonons by finite displacements in r²SCAN+rVV10", "program": "The DFT code for the forces and phonopy 4.13 for the interpolation, with our own scripts for the force constants and sums", "known_error": "In our tests of r²SCAN on magnetic insulators, mostly with a U, the highest optical frequency at Γ, without any longitudinal shift, was typically 1% from the measured one and at worst 35% (17 crystals), and the entropy, which lacks the spins' part, up to 22% too low (4)."}, "notes": ["The force constants are from frozen waves at 8 distinct wavevectors, on a superlattice that is at least 9 Å across.", "The LO–TO splitting is from Born charges and ε∞ found by perturbation theory with PBEsol+U, on the crystal as relaxed in PBEsol+U, with a U of 7 eV on Cu, so the longitudinal modes and the highest frequency are less sure than the rest.", "The optical frequencies at Γ are without the shift of the longitudinal modes.", "The sums over the modes are given whether or not the crystal survives to each temperature, and leave out anharmonicity, thermal expansion and the spins' part.", "An instability between the calculated wavevectors could be missed, as could a weak one to a uniform strain.", "The Debye temperature is that of a Debye spectrum with the same mean frequency, and can lie far from the usual one, which rests on the sound waves.", "The dispersion's lines are in the reciprocal axes of the conventional cell, and run from Γ up to the wave that doubles the primitive cell. A point with * is interpolated, which is least sure for the lowest branches, and can make a real mode imaginary. At ζ = 0 the longitudinal modes have their shift for that direction. On a superlattice under 10 Å across, a low mode with * can be off by half or more, as one was in our test of HfVGe.", "Wavevectors q are in the reciprocal axes of the conventional cell.", "The remaining notes are on the crystal's structure and ground state.", "Without a U, the gap in r²SCAN+rVV10 of a compound with moments on an open d shell can be several times too narrow.", "r²SCAN+rVV10 can choose the wrong magnetic order, or give one to a crystal that really has none."], "caution": "Some of these results are doubtful; see the notes after them.", "structure": {"cell": {"a": 4.704, "b": 6.708, "c": 4.658, "beta": 86.74}, "sites": [["Cu", "2a", 0, 0, 0], ["S", "2e", 0.3633, 0.25, 0.1871], ["O", "2e", 0.225, 0.25, 0.8918], ["O", "2e", 0.6716, 0.25, 0.1614], ["O", "4f", 0.2462, 0.0636, 0.3181]], "relaxed_in": "r²SCAN+rVV10", "starting_structure": "a calculated one from the Open Quantum Materials Database"}, "values": {"has_imaginary_modes": false, "highest_frequency_cm-1": 1299, "optical_frequencies_at_gamma_cm-1": [81, 107, 117, 130, 133, 169, 182, 186, 210, 223, 234, 294, 307, 354, 372, 386, 429, 521, 526, 550, 553, 594, 631, 632, 638, 857, 863, 982, 985, 1095, 1147, 1195, 1213], "highest_longitudinal_frequency_at_gamma_cm-1": 1299, "frequencies_at_zone_boundary_cm-1": {"q = (0, 0, 1/2)": [43, 46, 74, 77, 99, 101, 124, 153, 169, 184, 193, 197, 223, 225, 296, 308, 357, 365, 387, 427, 515, 535, 552, 553, 598, 627, 637, 639, 868, 889, 983, 1004, 1116, 1118, 1198, 1206], "q = (0, 1/2, 0)": [51, 51, 63, 63, 112, 112, 128, 128, 163, 163, 197, 197, 231, 231, 330, 330, 351, 351, 409, 409, 525, 525, 553, 553, 632, 632, 635, 635, 860, 860, 983, 983, 1153, 1153, 1205, 1205], "q = (1/2, 0, 0)": [55, 64, 88, 93, 105, 123, 131, 145, 148, 155, 160, 182, 231, 244, 277, 310, 357, 374, 415, 437, 526, 530, 543, 558, 613, 613, 640, 645, 858, 865, 983, 984, 1111, 1126, 1210, 1292], "q = (1/2, 0, 1/2)": [56, 70, 78, 97, 104, 123, 136, 139, 154, 161, 162, 193, 220, 246, 284, 310, 353, 367, 415, 434, 523, 536, 541, 559, 613, 614, 632, 642, 875, 878, 988, 995, 1116, 1118, 1217, 1249], "q = (0, 1/2, 1/2)": [64, 64, 72, 72, 110, 110, 121, 121, 168, 168, 202, 202, 228, 228, 322, 322, 350, 350, 405, 405, 529, 529, 553, 553, 617, 617, 638, 638, 876, 876, 990, 990, 1127, 1127, 1202, 1202], "q = (1/2, 1/2, 1/2)": [64, 64, 100, 100, 109, 109, 115, 115, 155, 155, 204, 204, 221, 221, 317, 317, 347, 347, 418, 418, 535, 535, 550, 550, 609, 609, 640, 640, 876, 876, 991, 991, 1120, 1120, 1229, 1229], "q = (1/2, 1/2, 0)": [75, 75, 94, 94, 98, 98, 117, 117, 153, 153, 203, 203, 220, 220, 316, 316, 351, 351, 420, 420, 538, 538, 550, 550, 607, 607, 644, 644, 861, 861, 983, 983, 1117, 1117, 1246, 1246]}, "dispersion_cm-1": {"(ζ, 0, 0)": {"ζ = 0": [0, 0, 0, 81, 107, 117, 133, 147, 181, 186, 190, 210, 223, 234, 295, 307, 360, 372, 386, 442, 521, 525, 550, 558, 594, 631, 638, 653, 857, 867, 982, 985, 1095, 1147, 1195, 1300], "ζ = 1/4*": [40, 47, 72, 73, 108, 120, 129, 135, 167, 173, 188, 193, 232, 234, 284, 308, 359, 374, 400, 440, 523, 528, 546, 558, 601, 625, 639, 649, 858, 866, 982, 985, 1101, 1139, 1203, 1296], "ζ = 1/2": [55, 64, 88, 93, 105, 123, 131, 145, 148, 155, 160, 182, 231, 244, 277, 310, 357, 374, 415, 437, 526, 530, 543, 558, 613, 613, 640, 645, 858, 865, 983, 984, 1111, 1126, 1210, 1292]}, "(0, ζ, 0)": {"ζ = 0": [0, 0, 0, 86, 109, 117, 130, 133, 169, 181, 186, 210, 223, 234, 293, 340, 354, 372, 386, 429, 521, 533, 550, 553, 631, 632, 638, 643, 857, 863, 982, 985, 1147, 1166, 1195, 1213], "ζ = 1/4*": [25, 36, 46, 78, 99, 124, 129, 133, 161, 176, 189, 205, 226, 234, 307, 339, 352, 364, 394, 423, 522, 530, 552, 553, 630, 634, 637, 639, 858, 862, 982, 984, 1148, 1161, 1199, 1211], "ζ = 1/2": [51, 51, 63, 63, 112, 112, 128, 128, 163, 163, 197, 197, 231, 231, 330, 330, 351, 351, 409, 409, 525, 525, 553, 553, 632, 632, 635, 635, 860, 860, 983, 983, 1153, 1153, 1205, 1205]}, "(0, 0, ζ)": {"ζ = 0": [0, 0, 0, 81, 107, 117, 133, 135, 169, 181, 186, 210, 223, 234, 294, 307, 355, 372, 386, 431, 521, 525, 550, 556, 594, 631, 638, 645, 857, 883, 982, 997, 1095, 1147, 1195, 1213], "ζ = 1/4*": [28, 31, 52, 80, 99, 109, 131, 146, 169, 183, 189, 204, 223, 228, 295, 307, 356, 368, 387, 429, 517, 531, 551, 555, 596, 629, 638, 642, 862, 886, 982, 1001, 1100, 1137, 1196, 1210], "ζ = 1/2": [43, 46, 74, 77, 99, 101, 124, 153, 169, 184, 193, 197, 223, 225, 296, 308, 357, 365, 387, 427, 515, 535, 552, 553, 598, 627, 637, 639, 868, 889, 983, 1004, 1116, 1118, 1198, 1206]}}, "density_of_states": {"bin_width_cm-1": 100, "percent_of_modes": [12, 19, 9, 11, 5, 11, 11, 0, 6, 5, 0, 6, 5]}, "mean_frequency_cm-1": 477, "mean_frequency_by_element_cm-1": {"Cu": 185, "S": 652, "O": 506}, "debye_temperature_of_the_mean_frequency_K": 914, "widest_gap_cm-1": 196, "branch_groups": [{"branches": 14, "range_cm-1": [0, 246], "kinetic_energy_percent": {"O": 58, "Cu": 29, "S": 13}}, {"branches": 2, "range_cm-1": [277, 340], "kinetic_energy_percent": {"Cu": 50, "O": 42}}, {"branches": 2, "range_cm-1": [347, 374], "kinetic_energy_percent": {"O": 63, "Cu": 29}}, {"branches": 2, "range_cm-1": [386, 443], "kinetic_energy_percent": {"O": 82, "Cu": 14}}, {"branches": 4, "range_cm-1": [515, 563], "kinetic_energy_percent": {"O": 87, "S": 11}}, {"branches": 4, "range_cm-1": [594, 661], "kinetic_energy_percent": {"O": 82, "S": 17}}, {"branches": 2, "range_cm-1": [857, 889], "kinetic_energy_percent": {"O": 75, "S": 25}}, {"branches": 2, "range_cm-1": [982, 1004], "kinetic_energy_percent": {"O": 83, "S": 17}}, {"branches": 2, "range_cm-1": [1095, 1166], "kinetic_energy_percent": {"O": 55, "S": 44}}, {"branches": 2, "range_cm-1": [1195, 1299], "kinetic_energy_percent": {"O": 56, "S": 44}}], "zero_point_energy_meV_per_atom": 88.6, "vibrational_free_energy_meV_per_atom": {"50 K": 88, "100 K": 86, "200 K": 76, "298 K": 60, "600 K": -22, "1000 K": -183}, "vibrational_entropy_J_per_K_mol_atoms": {"50 K": 2.1, "100 K": 6.0, "200 K": 13.1, "298 K": 19.0, "600 K": 32.5, "1000 K": 44.0}, "isochoric_heat_capacity_J_per_K_mol_atoms": {"50 K": 3.8, "100 K": 7.8, "200 K": 13.0, "298 K": 16.5, "600 K": 21.6, "1000 K": 23.5}, "isochoric_specific_heat_at_298_K_J_per_g_K": 0.62, "mean_on_site_force_constant_N_per_m": {"Cu": 198, "S": 1145, "O": 349}, "rms_displacement_along_one_axis_at_298_K_Å": {"Cu": 0.128, "S": 0.111, "O": 0.132}, "rms_displacement_along_one_axis_at_0_K_Å": {"Cu": 0.049, "S": 0.046, "O": 0.064}, "rms_displacement_by_axis_at_298_K_Å": {"Cu": {"a": 0.13, "b": 0.121, "c": 0.132}, "S": {"a": 0.104, "b": 0.117, "c": 0.111}, "O": {"a": 0.128, "b": 0.136, "c": 0.131}}}, "measured": ["Measured on CuSO4 (Pnma): heat capacity 98.5 J/(mol K) (298.15 K).", "Measured on CuSO4 (Pnma): heat capacity 99.25 J/(mol K) (300 K).", "Measured on CuSO4 (α): heat capacity 98.9 J/(mol K), or 16.5 J/(K·mol of atoms) (298 K).", "Measured on CuSO4 (Pnma): highest zone-centre phonon 1195 cm⁻¹ (powder, Raman).", "Measured on CuSO4 (Pnma): standard entropy 109 J/(mol K) (298.15 K, evaluated compilation).", "Measured on CuSO4 (rhombic, Pnma): standard entropy 109.2 J/(mol K) (298 K)."], "ground_state": {"method": "r²SCAN+rVV10", "program": "dft", "energy_above_hull_meV_per_atom": 103, "magnetic_order": "antiferromagnetic"}, "notes_on_the_results": {"notes": ["The zone's boundary is listed only where a wave doubles the cell. The softest mode there has 50% of its kinetic energy on Cu, 34% on O and 16% on S, and moves the atoms mostly along b.", "The displacements are rough, since they rest on long waves that slide layers, chains or molecules past one another.", "The forces are those of its calculated antiferromagnetic order at 0 K.", "The remaining notes are on the crystal's structure and ground state.", "The crystal lies 103 meV per atom above another structure of this formula, a measured one (COD 9009830) in space group Pnma."]}, "run_times": {"this_property": ["r²SCAN+rVV10 single point, 97 runs (spin-polarised): from 13 s (24 atoms, 96 k-points) to 1.7 min (48 atoms, 48 k-points) on 16 vCPUs, summing to 59 min.", "PBEsol+U single point, 4 runs (24 atoms, spin-polarised): from 8 s (16 k-points, light settings) to 13 s (36 k-points) on 4 vCPUs (Intel Xeon), summing to 43 s.", "PBEsol+U search for the lowest filling of the orbitals, 2 runs (24 atoms, spin-polarised, light settings): 8 s (12 k-points) and 17 s (18 k-points) on 4 vCPUs (Intel Xeon).", "PBEsol+U relaxation, 3 runs (24 atoms, spin-polarised): from 5 s (36 k-points, 2 steps) to 21 s (120 k-points, 2 steps) on 16 vCPUs, summing to 38 s.", "PBEsol+U single point with band energies, 2 runs (24 atoms, 120 k-points, spin-polarised): 17 s (bands at 77 k-points) and 21 s (bands at 30 k-points) on 16 vCPUs.", "PBEsol+U DFPT permittivity and Born charges with their ground state (24 atoms, 48 k-points, further k-points of its own for the field's response, spin-polarised): 54 s on 16 vCPUs (Intel Xeon).", "phonopy, phonon spectrum and thermal properties from given force constants (12 atoms): 4 s on 4 vCPUs (AMD EPYC).", "phonopy, phonon density of states from given force constants (12 atoms): 2 s on 4 vCPUs (AMD EPYC).", "phonopy, phonon dispersion from given force constants (12 atoms): 3 s on 4 vCPUs (AMD EPYC).", "Together these used 16 vCPU-hours."]}}